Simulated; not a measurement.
{"formula": "CsSbPo2", "space_group": "P2_1/c", "property": "point defect", "of": {"defect": "Sb on Cs's site"}, "method": {"name": "r²SCAN+rVV10 supercell at one k-point, searched from several starting structures in PBEsol, corrected for its size, and set against HSE06's band edges", "program": "VASP 6.6.1, with our DFT code for the band edges and the permittivity, and pydefect 0.10.1 for the correction", "known_error": "This sort of defect wasn't checked systematically, but donors' levels deeper than 0.1 eV were 0.4 eV from measured ones on average, and anion vacancies' 0.6 eV; formation energies were 0.5 eV off for Schottky and Frenkel pairs, nearly all in halides, and a like calculation of neutral oxygen vacancies was 0.8 eV off."}, "notes": ["Charges from +4 to 0 were calculated, in a supercell of 48 atoms whose images lie 11.1 Å apart. There, at one mean-value k-point, away from Γ, VASP relaxed 20 defect structures with PBEsol, and then, with r²SCAN+rVV10, the best at each charge that the defect held. A relaxation stops, often at its first step in the second functional, once it is predicted to gain under 4 meV more in the first or 8 meV in the second, and that gain is counted. One that runs out of steps may have up to 50 meV left. The size correction (after Kumagai and Oba) uses a static permittivity of 10 to 34 by axis.", "The remaining notes are on the crystal's structure and ground state.", "Rough estimates, from structures that learned potentials relaxed, put some other structures of this formula higher, and DFT didn't calculate them.", "Nearly all the compounds of Po from which the hull is built are copies of like elements' compounds, so a missing competing phase is likelier than usual.", "The ground state's band edges weren't searched for again with spin–orbit coupling, so its gap with that may be too wide. The ground state's two gaps alone don't show whether spin–orbit coupling has inverted the bands.", "Without spin–orbit coupling, the gap in r²SCAN+rVV10 of a compound of Pb, Bi or Po can be far wider than the real one, as it is in PbTe and Bi₂Te₃.", "With spin–orbit coupling a gap in r²SCAN+rVV10 is usually too narrow, unless the bands are inverted, so it needn't be nearer the real one than the gap without."], "caution": "Some of these results are doubtful; see the notes after them.", "structure": {"cell": {"a": 7.769, "b": 11.117, "c": 8.245, "beta": 103.47}, "sites": [["Cs", "4e", 0.1905, 0.0479, 0.2784], ["Sb", "4e", 0.4099, 0.6716, 0.3715], ["Po", "4e", 0.1449, 0.7564, 0.5354], ["Po", "4e", 0.3229, 0.0782, 0.7883]], "relaxed_in": "r²SCAN+rVV10", "starting_structure": "a guess, made by putting other elements into another crystal's structure, with its cell estimated from like compounds, by learned potentials and a fit to DFT's volumes"}, "values": {"stable_charges": null, "transition_levels": null, "formation_energy_with_fermi_level_at_valence_band_top_eV": null, "formation_energy_with_fermi_level_in_mid_gap_eV": null}, "ground_state": {"method": "r²SCAN+rVV10", "program": "our DFT code", "energy_above_hull_meV_per_atom": 20, "magnetic_order": "none"}, "notes_on_the_results": {"notes": ["The band edges are HSE06's, by our DFT code, 0.7 eV apart. Aligned by the mean electrostatic potential, HSE06's valence-band top lies 0.17 eV below r²SCAN+rVV10's, and its conduction-band bottom 0.10 eV above r²SCAN+rVV10's, whose gap is 0.48 eV with the supercell's settings. These values leave out spin–orbit coupling, which narrows the ground state's gap by 0.19 eV. Unless it is said below, a deep level stays put while those edges move, so its depth changes by that edge's shift.", "The defect's levels aren't settled, since at a charge of +4 the whole cell rearranged. Started from the same rearrangement, the perfect supercell gains nothing that matters in PBEsol, so the rearrangement is the defect's own, and reaches too far for this cell.", "The study goes on without counting those runs of the defect, so none of the numbers below is settled. That leaves no calculated state at a charge of +4, though one there may be stable. It may lie far lower, so any formation energy below may be far too high, and any charge beyond those that were calculated is a guess. As the Fermi level rises through the gap, the defect's charge goes from +2 to 0. (+2/0) lies 0.61 eV above the valence-band top and 0.14 eV below the conduction-band bottom. It takes more than one electron at once (negative U), and there the charge +1 lies 0.11 eV higher by a hydrogen-like estimate.", "At a charge of +2, it has 5 Po at 2.91 to 4.52 Å, 3 Sb at 4.14 to 4.63 Å and 1 Cs at 4.71 Å, where Cs had 5 Sb at 3.85 to 4.85 Å, 9 Po at 3.91 to 4.41 Å and 1 Cs at 4.96 Å (of which 2 Sb are now 4.31 to 5.72 Å away and 4 Po are now 4.34 to 5.10 Å away), and lies 1.1 Å off the site, and one Po atom has moved 1.1 Å towards the defect's site. At a charge of 0, it has 4 Po at 2.93 to 4.05 Å and 3 Sb at 2.96 to 4.25 Å, where Cs had 5 Sb at 3.85 to 4.85 Å, 9 Po at 3.91 to 4.41 Å and 1 Cs at 4.96 Å (of which 1 Cs is now 6.15 Å away, 2 Sb are now 5.09 to 6.69 Å away and 5 Po are now 4.93 to 6.00 Å away), and lies 2.3 Å off the site, and one Po atom has moved 1.1 Å towards the defect's site.", "Formation energy, not settled: 0.65 eV with the Fermi level in mid-gap (−0.10 eV at the valence-band top and 1.13 eV at the conduction-band bottom), under the conditions of growth that favour the defect most, with chemical potentials, counted from the elements at 0 K, of 0.00 eV for Sb and −1.96 eV for Cs, in equilibrium with elemental Sb, solid Cs₂Po₃ (structure by analogy) and solid Cs₂Po₅ (structure by analogy). Where the energy is below zero, the defect would form until it had moved the Fermi level. These energies put the crystal 20 meV per atom above its competing phases of other formulas, which is within the functional's error, so it is taken as level with them, which narrows the chemical potentials' range or fixes them.", "At a charge of +4 and +2 at least one starting structure didn't settle, or rearranged the whole cell, and is left out. No run was made at a negative charge, since the search stops where PBEsol shows no level of the defect's own for more electrons, so such a state isn't ruled out.", "These further numbers aren't settled. A state at a charge of +4 isn't counted, since the whole cell rearranged. If it is counted, then by r²SCAN+rVV10's own states, at +4, +2, +1 and 0, (+4/+2) lies 0.12 eV above the valence-band top.", "At a charge of 0 it has moved so far that it is really an interstitial beside a vacancy. Only the nearest neighbours are listed, so longer bonds may be left out."]}, "run_times": {"this_property": ["Our DFT code, r²SCAN single point (16 atoms, 12 k-points): 47 s on 4 vCPUs (Intel Xeon).", "Our DFT code, r²SCAN single point (16 atoms, 60 k-points): 35 s on 16 vCPUs (Intel Xeon).", "Our DFT code, r²SCAN single point with band energies, 3 runs (16 atoms, 45 k-points): from 19 s (bands at 4 k-points) to 62 s (bands at 100 k-points) on 16 vCPUs (Intel Xeon), summing to 2.1 min.", "Our DFT code, HSE06 single point with band energies (16 atoms, 20 k-points, bands at 5 k-points): 4.0 min on 32 vCPUs (AMD EPYC).", "Our DFT code, r²SCAN DFPT Γ-point phonons, permittivity and Born charges with their ground state (16 atoms, 60 k-points): 2.4 h on 16 vCPUs (Intel Xeon).", "pydefect, finite-size charge corrections, 18 runs: 2 to 4 s each on 4 vCPUs, summing to 48 s.", "Its runs, timed or not, include those on the perfect crystal, and any on an element, but not those behind its hull of competing phases."]}}